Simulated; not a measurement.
{"fragment": "cyclo[CH2CH2CH2CH2CH]", "formula": "C5H9", "face": "TiSi(210)", "about": "Part of a network of reactions for the thermal atomic layer deposition of TiSi on itself. The slab was cut from the crystal at rev-vdW-DF2's lattice (a = 6.520, b = 3.632, c = 4.994 Å), and is 8.2 Å thick, with its lowest 56% of atoms held and Si outermost. In rev-vdW-DF2 it had the lowest surface energy of 38 endings of 9 low-index faces that aren't polar, each in its smallest cell, at chemical potentials midway between those of the film's equilibria with its two neighbouring solids. In rev-vdW-DF2's tests of this slab with Cl, CO and an adatom, a finer k-mesh than the energies' moved an energy of adsorption by up to 0.005 eV (0.3%), a wider cell (where the site was the same) by 0.006 eV (0.4%), and more held layers by 0.03 eV (1.6%), where the percentages are of those energies' mean size.", "method": "Plane-wave PAW DFT. rev-vdW-DF2 made the structures and vibrations, from starts that learned potentials proposed, and r²SCAN+rVV10, optB88-vdW and RPBE are single points on those structures. optB88-vdW is close kin to rev-vdW-DF2, so their agreement shows little, and RPBE has no dispersion, so it binds large fragments too weakly. A star marks what is adsorbed. Each fragment is alone in its cell on a clean face, where a film that grows is crowded and rough. Energies are electronic, with no zero-point energy unless they say so. The slab is Ti32Si32, with its lowest 36 atoms held, in a cell of 0.97 nm² by 27.5 Å, with a dipole correction. Its k-mesh is 2×2 shifted for structures and 3×3 shifted for energies, which are extrapolated from a Gaussian smearing of 0.2 eV. Each energy had a search for lower electronic states. rev-vdW-DF2's also tested for a magnet, and the other methods have spin only where it found one. Free molecules and solids were relaxed in rev-vdW-DF2 too, in cells and meshes of their own, and each method has one cutoff for them and the slab. Atoms count as bonded within 1.22 times the sum of their covalent radii plus 0.1 Å, and hollows of different stacking aren't told apart. Wavenumbers are with the slab held still, so by the reduced mass the stretch of a bond to one of its atoms is too low, by up to about half where that atom is much the lighter.", "search": "The learned potential PET-MAD relaxed 112 starts, which were made by docking it at random sites. It then tried 96 changes to the lowest. Another learned potential relaxed 144 more starts. DFT relaxed 5 of the proposed structures.", "known_errors": ["Against 9 binding energies of H, O and small molecules on Ru, Rh and Ir, derived from measurements, the mean absolute error was 0.33 eV (29% of the mean size) in rev-vdW-DF2, 0.49 (43%) in r²SCAN+rVV10, 0.33 (29%) in optB88-vdW and 0.29 (25%) in RPBE. In rev-vdW-DF2, all of them were too strong. RPBE's error is mostly that of NH₃ and two alkanes, which it binds too weakly or not at all. In rev-vdW-DF2, 7 differences between them of over 0.2 eV (0.61 on average) were 25% off, and 100% had the right sign. So rev-vdW-DF2 missed our pass mark (0.2 eV and 25%, with differences under 50% off and 85% right in sign). Trends between faces are barely tested. No measured case had a halogen, a precursor or a large ligand, or was on Mo or a compound.", "A random 75 early fragments were searched again, about three times as hard and from another seed. In rev-vdW-DF2 that found a state over 0.1 eV lower (3% of a mean formation energy) in 6 of them, by at most 0.8 eV. The larger ones among them had had about 50 to 65 starts on PET-MAD, where later ones have 112."], "formation_energy_eV": {"reaction": "5 CH4(g) → cyclo[CH2CH2CH2CH2CH]* + 5.5 H2(g)", "rev-vdW-DF2": 3.55, "r²SCAN+rVV10": 4.05, "optB88-vdW": 3.53, "RPBE": 5.16, "range": "1.63 eV, 40% of their mean size (0.52 eV without RPBE)", "signs": "agree"}, "in_rev-vdW-DF2": {"bonded": "C to 1 Si and 1 Ti; H to 1 Ti", "bonds_to_the_slab_Å": {"C1–Si(s)": [2.0], "C1–Ti(s)": [2.61], "H2–Ti(s)": [2.06]}, "own_bonds_Å": {"C1–C3": 1.54, "C3–C6": 1.54, "C6–C9": 1.55, "C1–C12": 1.54, "C9–C12": 1.54}, "bader_charge_e": -0.64, "bader_charges_e": {"C1": -0.58, "C3": 0.03, "C6": 0.03, "C9": 0.03, "C12": 0.04}, "work_function_eV": {"clean": 4.59, "with_it": 3.96}, "d_band_centre_of_the_bonded_atoms_when_clean_eV": 0.99, "largest_move_of_a_slab_atom_Å": 0.1, "wavenumbers_cm-1": "48 66 80 113 143 240 247 446 594 629 759 793 855 871 881 920 978 1021 1026 1066 1124 1162 1171 1216 1252 1254 1281 1288 1336 1415 1424 1431 1449 2600 2872 2876 2913 2924 2954 2972 2986 3004", "poses_and_their_eV_above_it_on_the_structures_mesh": [["C to 1 Si and 1 Ti; H to 1 Ti", 0.0], ["C to 1 Si; H to 1 Ti (×2); C to 1 Ti", 0.05], ["C to 1 Si and 1 Ti; H to 1 Ti", 0.05], ["C to 1 Ti (×2); H to 1 Ti", 0.23]], "structure_Å": "C1 0.00 0.00 1.70; H2 1.13 -0.02 1.61; C3 -0.43 -1.28 2.45; H4 0.32 -1.51 3.23; H5 -0.51 -2.18 1.82; C6 -1.78 -0.89 3.09; H7 -1.96 -1.45 4.02; H8 -2.60 -1.15 2.40; C9 -1.71 0.65 3.31; H10 -2.55 1.14 2.80; H11 -1.78 0.92 4.37; C12 -0.37 1.11 2.70; H13 0.41 1.16 3.48; H14 -0.43 2.11 2.24; Ti(s) 1.54 0.18 -0.40; Si(s) -1.09 0.12 0.03"}, "run_times": ["a search for a fragment's poses with the learned potential PET-MAD (78 atoms): 706 s on 16 vCPUs (Intel Xeon).", "relaxations with a learned potential, and not DFT (78 atoms): 23 s on one shared H100.", "rev-vdW-DF2 relaxation of a slab, 6 runs (64 to 78 atoms): 52 to 392 s each on 16 vCPUs (AMD EPYC, Intel Xeon).", "rev-vdW-DF2 single point on a slab, with a search for lower electronic states, 4 runs (64 to 78 atoms): 33 to 447 s each on 16 vCPUs (AMD EPYC, Intel Xeon).", "r²SCAN+rVV10 single point on a slab, with a search for lower electronic states, 2 runs (64 to 78 atoms): 89 to 164 s each on 16 vCPUs (AMD EPYC).", "optB88-vdW single point on a slab, with a search for lower electronic states, 2 runs (64 to 78 atoms): 43 to 80 s each on 16 vCPUs (Intel Xeon).", "RPBE single point on a slab, with a search for lower electronic states, 2 runs (64 to 78 atoms): 33 to 48 s each on 16 vCPUs (AMD EPYC).", "rev-vdW-DF2 force constants of an adsorbate by finite differences in the DFT code, 3 runs (78 atoms): 172 to 826 s each on 16 vCPUs (AMD EPYC, Intel Xeon)."]}